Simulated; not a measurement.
{"formula": "C13H14N2O2", "space_group": "P-1", "property": "effective masses", "method": {"name": "r²SCAN+rVV10 without spin–orbit coupling or phonons, as the bare bands' conductivity masses, averaged over each edge's carriers at 300 K", "program": "The DFT code and BoltzTraP2 26.3.1"}, "notes": ["A carrier's mass is the harmonic mean over directions.", "The distance to the next band is the least at one k-point, among the states within 0.1 eV of the edge.", "A density-of-states mass gives the effective density of states at 300 K, and can lie under the conductivity mass where a band isn't parabolic.", "Values are capped at 50 mₑ. A heavier mass is only rough, and the interpolation's noise can make it far too light.", "Coordinates of k are in the reciprocal axes of the conventional cell."], "caution": "The crystal's structure or ground state is in some doubt; see the notes after the results.", "structure": {"cell": {"a": 5.028, "b": 8.97, "c": 12.753, "alpha": 76.73, "beta": 82.82, "gamma": 79.6}, "sites": [["C", "2i", 0.0355, 0.3417, 0.2576], ["C", "2i", 0.072, 0.442, 0.1586], ["C", "2i", 0.1305, 0.435, 0.8767], ["C", "2i", 0.1684, 0.2587, 0.6115], ["C", "2i", 0.207, 0.6361, 0.6767], ["C", "2i", 0.2607, 0.9957, 0.7397], ["C", "2i", 0.2567, 0.8707, 0.9364], ["C", "2i", 0.3092, 0.3402, 0.5151], ["C", "2i", 0.3461, 1.0028, 0.8486], ["C", "2i", 0.3704, 0.4137, 0.8111], ["C", "2i", 0.4101, 0.5126, 0.7115], ["C", "2i", 0.4314, 0.8966, 0.4166], ["C", "2i", 0.4492, 0.7506, 0.5041], ["H", "2i", 0.0404, 0.0046, 0.743], ["H", "2i", 0.0358, 0.8786, 0.9438], ["H", "2i", 0.0845, 0.8357, 0.5659], ["H", "2i", 0.0998, 0.3573, 0.9543], ["H", "2i", 0.1922, 0.2456, 0.2856], ["H", "2i", 0.2615, 0.4252, 0.1089], ["H", "2i", 0.2229, 0.4531, 0.4722], ["H", "2i", 0.2557, 0.1147, 0.8679], ["H", "2i", 0.3173, 0.8733, 1.0151], ["H", "2i", 0.3514, 0.885, 0.7189], ["H", "2i", 0.3426, 0.7576, 0.918], ["H", "2i", 0.4, 0.5085, 0.3358], ["H", "2i", 0.4331, 0.003, 0.1575], ["H", "2i", 0.467, 0.6803, 0.1637], ["O", "2i", 0.0569, 0.7062, 0.3451], ["O", "2i", 0.2492, 0.0077, 0.4108], ["N", "2i", 0.2373, 0.7436, 0.5792], ["N", "2i", 0.3394, 0.1172, 0.6513]], "relaxed_in": "r²SCAN+rVV10", "starting_structure": "a measured one from the Crystallography Open Database"}, "values": {"electron_mass_mₑ": 3.3, "electron_masses_by_direction_mₑ": {"at 2° from a": 1.1, "at 13° from b": 26, "normal to the ab plane": "over 50"}, "electron_density_of_states_mass_mₑ": 5.4, "effective_density_of_conduction_states_at_300_K_per_cm3": 3.2e+20, "conduction_bottom_at": "zone-boundary point k = (0.5, 0, 0.5)", "distance_to_the_next_conduction_band_eV": 0.05, "hole_mass_mₑ": 6.4, "hole_masses_by_direction_mₑ": {"at 18° from [10−1]": 4.5, "at 15° from [110]": 6.5, "at 28° from [1−11]": 11}, "hole_density_of_states_mass_mₑ": 4.7, "effective_density_of_valence_states_at_300_K_per_cm3": 2.5e+20, "valence_top_at": "zone-boundary point k = (0.5, 0, 0.5)", "distance_to_the_next_valence_band_eV": 0.33}, "ground_state": {"method": "r²SCAN+rVV10", "program": "dft", "energy_above_hull_meV_per_atom": 161, "magnetic_order": "none"}, "notes_on_the_results": {"notes": ["Electrons, whose edge lies at the zone-boundary point k = (0.5, 0, 0.5): 1.14 mₑ at 2° from a, 25.8 at 13° from b and 280 normal to the ab plane, with a harmonic mean of 3.26. Their density-of-states mass, with all bands and valleys, is 5.44 mₑ. At the edge's own wavevector, the next band lies 0.09 eV higher. Among the states within 0.1 eV of the edge, that vertical distance falls to about 0.05 eV.", "The remaining notes are on the crystal's structure and ground state.", "Its volume ends 8% smaller than in the measured structure from which it began. The calculation leaves out thermal and zero-point expansion.", "In our tests on crystals of molecules, so narrow a gap in r²SCAN+rVV10 was typically 25 to 40% narrower than HSE06's, which may itself be too narrow."], "on_the_method": {"known_error": "We have no test on crystals of molecules or on bands as narrow as its electrons' and holes', whose masses depend strongly on the functional, and whose real carriers often hop as small polarons."}}, "run_times": {"this_property": ["r²SCAN+rVV10 single point with band energies, 5 runs (62 atoms, 24 k-points): from 26 s (bands at 58 k-points) to 82 s (bands at 320 k-points) on 16 vCPUs (Intel Xeon), summing to 4.0 min.", "BoltzTraP2, band interpolation and Boltzmann transport (62 atoms, 4 bands, 584 irreducible k-points): 5 s on 4 vCPUs (AMD EPYC).", "Together these used 65 vCPU-minutes."]}}